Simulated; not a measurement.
{"material": "amorphous SiO₂/largely crystalline HfO₂ with an oxide layer of 50% Nb and 50% Sc", "family": "dipole layers between amorphous silica and largely crystalline hafnia", "design": {"dopant": "Sc", "codopant": "Nb", "share": 50}, "added_cations_1e14_per_cm2": {"Nb": 3.63, "Sc": 3.63}, "method": "Learned potentials made this structure. NEP89 quenched the two films, and PET-MAD relaxed them, and then, with every mass set to 25 u, melted the middle of the stack at 5000 K, held it at 3200 K for 4.5 ps, cooled it to 1400 K in 9 ps and then to 100 K, and relaxed it. r²SCAN at 500 eV (PAW, Γ point, dipole correction) then relaxed it for up to 12 steps, towards 0.12 eV/Å. Atoms tagged 0 stayed where the potentials put them, and those tagged 2 moved as one body. The undoped stacks' and crystalline oxides' values were calculated beforehand in the DFT code, with the same PAW files. A threshold shift is the vacuum step of a blank, which is the same stack with a layer of HfO₂, less this stack's.", "check_against_measurements": "This method missed its check: for six elements, differences between mean shifts were 0.32 V off, where 0.25 was allowed and predicting no change gives 0.44. That supports a large change's direction, and not its size. The other quantities are unchecked. No measured shift was compared for Nb. Measured with Sc alone, in other stacks: −0.05 V for a whole film of its oxide, with fixed charge taken out (Adachi et al., ECS Transactions 11(4), 157, 2007).", "limits": "There is no silicon channel, gate metal or fixed charge, and the layer was put at the interface by hand. The potentials have no explicit long-range electrostatics. PET-MAD's energies favour large dipoles more than r²SCAN's do, so it probably exaggerates differences between layers. The slab's free faces can set its gap. The melt's height is fixed by an assumed volume for each oxide, which the added thickness mostly repeats.", "note": "This is one small glass. Its step scatters from glass to glass by 0.6 to 1.2 V, depending on the layer, so only the mean of many is a prediction. A state's shares are as the DFT code divides it among the atoms, and another division would give other shares.", "zero_of_the_shifts": "The blank only adds HfO₂ to HfO₂, which should shift nothing, yet its vacuum step lies 0.26 ± 0.05 V from that of the stack with no layer, for an unknown cause. So the zero of these shifts is unsure by about that much, and those from the blank were mostly more negative than the measured ones. This layer's mean shift is negative from the blank and positive from the stack with no layer, so the calculation doesn't show which way it moves a threshold.", "threshold_shift_of_all_cells_V": {"mean": -0.1, "standard_error": 0.065, "cells": 128, "mean_from_the_stack_with_no_layer": 0.164}, "r2SCAN": {"vacuum_step_hafnia_less_silica_eV": -1.712, "slab_gap_eV": 3.729, "highest_filled_state_shares": {"O": 0.95, "Si": 0.0, "Hf": 0.05, "Sc": 0.0, "Nb": 0.0}, "lowest_empty_state_shares": {"O": 0.31, "Si": 0.01, "Hf": 0.03, "Sc": 0.03, "Nb": 0.63}, "threshold_shift_V": -0.113, "largest_force_left_eV_per_angstrom": 0.104, "dopants": {"Nb": {"effective_coordination_number": 4.88, "oxygen_bond_angstrom": 1.948, "share_of_its_oxygens_on_Si": 0.4, "share_of_its_oxygens_on_Hf": 0.45}, "Sc": {"effective_coordination_number": 4.0, "oxygen_bond_angstrom": 2.018, "share_of_its_oxygens_on_Si": 0.44, "share_of_its_oxygens_on_Hf": 0.5}}, "Si_O_Si_bridges": 39, "oxygens_on_one_Si": 18, "O_O_bonds": 0}, "structure_from_the_learned_potentials": {"cell_angstrom": [10.5, 10.5, 29.0], "elements": "O Si O O O O O O Si Si O O O Si O O O Si O O Si O O O Si Si O Si Si Si Si O O O O O O Si Si O Si O Si O O O O O Si Si O O O Si O O O Si O O Si O Si O O Si Si O O O O O Hf O O O Hf O O O O O O O O O Hf O Hf O O O O O O O Hf O O O O O Hf O Hf O O O Hf O Hf Hf Hf O O O Hf O Hf Hf O O O Hf Hf O Hf O Hf O O Hf O O O Hf O Hf Hf Hf O Hf O O Sc Nb O O O O O O O O Sc O O O O Nb O O O Nb Sc Sc Nb O", "tags": "110000110001111101010001101100011000100010010101110001001001010101101000212111222211222212122122111221111212222212121111211221222122111112122111111111111111111111111111", "positions_angstrom": [[4.068, 0.57, 11.697], [0.703, 1.343, 9.245], [7.84, 9.416, 5.579], [8.157, 5.403, 7.368], [1.144, 0.239, 5.826], [3.814, 4.537, 5.566], [5.854, 9.353, 10.636], [6.7, 0.969, 9.612], [5.002, 1.686, 6.101], [2.759, 5.348, 6.529], [5.724, 2.92, 5.355], [9.795, 0.494, 12.316], [4.159, 0.077, 9.155], [1.652, 8.648, 15.033], [6.425, 0.85, 12.596], [5.204, 8.913, 12.97], [7.448, 3.324, 8.877], [7.875, 9.111, 18.992], [1.737, 1.59, 7.948], [9.164, 8.598, 12.742], [8.158, 5.497, 5.74], [0.932, 2.723, 5.628], [3.029, 6.828, 5.947], [9.489, 5.006, 9.62], [9.155, 7.782, 11.349], [9.995, 9.21, 8.631], [9.825, 8.622, 10.121], [9.819, 4.964, 11.206], [6.322, 9.556, 6.145], [4.019, 7.942, 6.563], [8.679, 4.283, 8.418], [5.253, 5.845, 9.93], [7.696, 7.26, 10.996], [1.177, 5.092, 6.428], [6.14, 9.698, 7.763], [0.122, 8.522, 5.583], [5.944, 3.183, 14.325], [4.744, 5.787, 8.425], [5.435, 4.437, 5.81], [9.903, 0.354, 8.681], [5.391, 10.213, 12.063], [5.652, 0.36, 5.484], [0.051, 3.935, 6.205], [5.56, 6.433, 13.124], [9.838, 3.474, 7.6], [4.666, 2.523, 9.953], [8.956, 8.503, 7.619], [10.299, 2.252, 10.288], [9.968, 9.81, 13.446], [6.092, 2.371, 9.041], [4.578, 7.365, 7.999], [5.369, 8.294, 5.731], [9.338, 4.465, 5.252], [6.757, 1.789, 13.889], [8.583, 6.984, 5.34], [2.973, 9.179, 6.472], [10.136, 4.736, 15.034], [1.333, 9.26, 6.429], [5.412, 1.902, 7.646], [10.077, 6.477, 11.663], [9.041, 8.372, 5.997], [8.271, 2.353, 13.708], [1.845, 1.586, 6.328], [0.883, 7.259, 15.265], [5.596, 4.886, 7.372], [3.653, 1.192, 10.24], [5.742, 10.213, 9.211], [3.397, 1.702, 5.918], [6.081, 8.449, 15.652], [3.217, 5.222, 8.111], [0.969, 8.95, 7.986], [6.674, 5.241, 5.111], [6.493, 7.699, 23.463], [8.694, 3.949, 11.824], [10.449, 5.96, 23.836], [1.559, 2.842, 19.505], [0.814, 0.959, 19.816], [9.47, 2.489, 20.258], [2.391, 9.457, 23.883], [5.196, 9.448, 23.832], [2.71, 4.201, 22.059], [10.49, 4.212, 21.873], [1.36, 6.018, 20.134], [6.988, 3.742, 18.953], [2.392, 5.951, 23.877], [7.965, 0.702, 22.072], [6.491, 0.7, 23.459], [7.637, 9.453, 23.889], [8.345, 2.306, 18.467], [10.496, 0.704, 21.876], [4.656, 10.122, 17.697], [10.441, 2.464, 23.827], [2.715, 0.702, 22.068], [10.018, 0.895, 18.384], [5.246, 7.694, 21.874], [7.968, 7.706, 22.078], [6.368, 10.203, 16.67], [2.579, 0.903, 18.533], [3.989, 9.412, 20.187], [5.239, 4.198, 21.866], [2.385, 2.456, 23.878], [4.081, 7.609, 18.252], [5.434, 7.713, 19.76], [9.119, 9.073, 20.026], [0.162, 4.318, 19.765], [10.498, 7.718, 21.883], [1.26, 9.442, 19.634], [7.962, 4.208, 22.066], [3.83, 5.951, 22.349], [7.632, 2.453, 23.878], [9.08, 5.956, 22.362], [1.242, 4.205, 23.456], [2.718, 9.329, 18.126], [5.245, 0.695, 21.871], [6.421, 5.932, 19.86], [5.194, 5.944, 23.828], [2.817, 6.035, 18.701], [1.362, 4.722, 17.925], [0.144, 7.608, 19.621], [7.935, 5.69, 18.434], [5.19, 2.452, 23.825], [1.108, 2.151, 16.513], [6.434, 0.854, 15.161], [1.248, 7.706, 23.466], [1.242, 0.705, 23.461], [4.042, 6.0, 20.299], [3.831, 9.452, 22.355], [7.637, 5.949, 23.887], [9.075, 2.457, 22.353], [9.383, 4.15, 18.229], [10.447, 9.464, 23.847], [3.826, 2.452, 22.348], [4.404, 2.4, 20.219], [3.91, 4.365, 18.276], [1.566, 7.504, 18.016], [1.267, 4.119, 13.976], [6.557, 9.592, 19.881], [6.488, 4.201, 23.454], [5.044, 0.595, 19.569], [9.084, 9.457, 22.367], [2.716, 7.704, 22.071], [5.255, 4.228, 19.771], [0.53, 2.352, 13.683], [9.263, 5.947, 20.244], [10.161, 0.717, 16.359], [4.962, 7.515, 14.514], [0.604, 4.208, 11.958], [7.562, 5.188, 16.539], [7.157, 7.721, 18.504], [3.281, 3.95, 13.474], [9.612, 6.908, 17.954], [8.145, 9.856, 17.578], [2.332, 4.35, 15.736], [6.555, 1.24, 18.366], [8.347, 3.858, 15.375], [9.38, 10.234, 14.872], [2.025, 1.178, 10.276], [4.656, 5.793, 15.482], [3.954, 2.594, 16.365], [4.253, 4.008, 15.032], [3.223, 8.234, 14.756], [8.687, 2.213, 16.491], [1.044, 9.42, 13.724], [9.832, 2.373, 12.193], [0.281, 6.001, 16.589], [5.837, 7.172, 11.302], [2.39, 2.946, 17.475], [1.628, 9.661, 16.353]]}, "structure_after_r2SCAN": {"cell_angstrom": [10.5, 10.5, 29.0], "elements": "O Si O O O O O O Si Si O O O Si O O O Si O O Si O O O Si Si O Si Si Si Si O O O O O O Si Si O Si O Si O O O O O Si Si O O O Si O O O Si O O Si O Si O O Si Si O O O O O Hf O O O Hf O O O O O O O O O Hf O Hf O O O O O O O Hf O O O O O Hf O Hf O O O Hf O Hf Hf Hf O O O Hf O Hf Hf O O O Hf Hf O Hf O Hf O O Hf O O O Hf O Hf Hf Hf O Hf O O Sc Nb O O O O O O O O Sc O O O O Nb O O O Nb Sc Sc Nb O", "tags": "110000110001111101010001101100011000100010010101110001001001010101101000212111222211222212122122111221111212222212121111211221222122111112122111111111111111111111111111", "positions_angstrom": [[4.083, 0.47, 11.676], [0.72, 1.325, 9.222], [7.84, 9.416, 5.579], [8.157, 5.403, 7.368], [1.144, 0.239, 5.826], [3.814, 4.537, 5.566], [5.856, 9.283, 10.538], [6.701, 0.96, 9.594], [5.002, 1.686, 6.101], [2.759, 5.348, 6.529], [5.724, 2.92, 5.355], [10.009, 0.336, 12.081], [4.153, 0.085, 9.138], [1.793, 8.403, 14.751], [6.508, 0.694, 12.409], [5.272, 8.761, 12.849], [7.448, 3.324, 8.877], [8.097, 8.807, 18.705], [1.737, 1.59, 7.948], [9.127, 8.508, 12.606], [8.158, 5.497, 5.74], [0.932, 2.723, 5.628], [3.029, 6.828, 5.947], [9.489, 4.966, 9.631], [9.193, 7.667, 11.237], [9.995, 9.21, 8.631], [9.918, 8.551, 10.084], [9.908, 4.884, 11.191], [6.322, 9.556, 6.145], [4.019, 7.942, 6.563], [8.679, 4.283, 8.418], [5.243, 5.788, 9.922], [7.767, 7.155, 10.775], [1.177, 5.092, 6.428], [6.14, 9.698, 7.763], [0.122, 8.522, 5.583], [6.191, 2.997, 14.117], [4.744, 5.787, 8.425], [5.435, 4.437, 5.81], [9.903, 0.354, 8.681], [5.409, 10.086, 11.975], [5.652, 0.36, 5.484], [0.051, 3.935, 6.205], [5.772, 6.288, 12.975], [9.838, 3.474, 7.6], [4.678, 2.504, 9.974], [8.956, 8.503, 7.619], [10.311, 2.282, 10.186], [10.098, 9.644, 13.212], [6.094, 2.369, 9.042], [4.578, 7.365, 7.999], [5.369, 8.294, 5.731], [9.338, 4.465, 5.252], [6.927, 1.577, 13.698], [8.583, 6.984, 5.34], [2.973, 9.179, 6.472], [10.412, 4.445, 14.833], [1.333, 9.26, 6.429], [5.412, 1.902, 7.646], [10.126, 6.399, 11.652], [9.041, 8.372, 5.997], [8.474, 2.044, 13.516], [1.845, 1.586, 6.328], [1.042, 6.999, 14.934], [5.596, 4.886, 7.372], [3.662, 1.175, 10.25], [5.735, 10.218, 9.185], [3.397, 1.702, 5.918], [6.338, 8.209, 15.434], [3.217, 5.222, 8.111], [0.969, 8.95, 7.986], [6.674, 5.241, 5.111], [6.741, 7.376, 23.146], [8.842, 3.872, 11.901], [10.697, 5.638, 23.52], [1.802, 2.531, 19.204], [1.073, 0.641, 19.522], [9.703, 2.187, 19.959], [2.639, 9.134, 23.567], [5.444, 9.125, 23.516], [2.958, 3.878, 21.743], [10.738, 3.89, 21.557], [1.598, 5.721, 19.812], [7.198, 3.441, 18.625], [2.64, 5.628, 23.561], [8.214, 0.38, 21.756], [6.74, 0.377, 23.143], [7.886, 9.13, 23.573], [8.572, 2.003, 18.187], [10.745, 0.381, 21.56], [4.87, 9.812, 17.388], [10.69, 2.141, 23.511], [2.964, 0.379, 21.752], [10.267, 0.599, 18.115], [5.495, 7.371, 21.558], [8.216, 7.384, 21.762], [6.611, 9.965, 16.431], [2.847, 0.564, 18.284], [4.214, 9.079, 19.882], [5.487, 3.876, 21.55], [2.634, 2.133, 23.562], [4.298, 7.309, 17.934], [5.653, 7.409, 19.443], [9.338, 8.753, 19.741], [0.399, 4.009, 19.455], [10.746, 7.395, 21.567], [1.494, 9.115, 19.308], [8.21, 3.885, 21.75], [4.078, 5.628, 22.033], [7.881, 2.13, 23.562], [9.328, 5.634, 22.046], [1.49, 3.882, 23.14], [2.934, 9.014, 17.789], [5.493, 0.372, 21.555], [6.634, 5.621, 19.551], [5.443, 5.621, 23.512], [3.047, 5.73, 18.371], [1.566, 4.42, 17.64], [0.381, 7.307, 19.321], [8.157, 5.39, 18.153], [5.439, 2.129, 23.509], [1.353, 1.87, 16.237], [6.586, 0.632, 14.941], [1.496, 7.384, 23.15], [1.491, 0.382, 23.145], [4.264, 5.689, 19.975], [4.08, 9.129, 22.039], [7.886, 5.627, 23.571], [9.324, 2.134, 22.037], [9.599, 3.84, 17.946], [10.696, 9.142, 23.531], [4.074, 2.13, 22.032], [4.623, 2.1, 19.91], [4.148, 4.07, 17.949], [1.779, 7.183, 17.663], [1.535, 3.911, 13.735], [6.766, 9.287, 19.568], [6.736, 3.878, 23.138], [5.219, 0.288, 19.256], [9.332, 9.134, 22.051], [2.964, 7.381, 21.755], [5.48, 3.918, 19.454], [0.806, 2.138, 13.46], [9.501, 5.622, 19.939], [10.413, 0.438, 16.112], [5.146, 7.304, 14.372], [0.752, 4.132, 11.825], [7.814, 4.94, 16.251], [7.386, 7.417, 18.217], [3.549, 3.777, 13.232], [9.823, 6.64, 17.688], [8.389, 9.569, 17.311], [2.595, 4.104, 15.513], [6.763, 0.943, 18.104], [8.607, 3.612, 15.114], [9.531, 10.07, 14.636], [2.03, 1.173, 10.28], [4.843, 5.585, 15.322], [4.186, 2.308, 16.051], [4.496, 3.798, 14.81], [3.386, 8.02, 14.61], [8.908, 1.928, 16.233], [1.164, 9.17, 13.446], [9.982, 2.228, 12.098], [0.491, 5.776, 16.32], [5.919, 7.137, 11.192], [2.631, 2.674, 17.178], [1.726, 9.409, 16.081]]}, "run_times": ["melt and quench of 2 cells with the learned potential PET-MAD, 64 runs (168 atoms): 2,104 to 5,550 s each on 4 vCPUs (AMD EPYC, Intel Xeon).", "r²SCAN relaxation, 128 runs (168 atoms): 101 to 1,248 s each on 16 vCPUs (AMD EPYC, Intel Xeon).", "HSE06 single point, 4 runs (168 atoms): 422 to 907 s each on 16 vCPUs (AMD EPYC, Intel Xeon)."]}